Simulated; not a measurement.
{"material": "BaSn₀.₅Ti₀.₅O₃/LaScO₃ on BaSn₀.₅Ti₀.₅O₃(001)", "family": "junctions of perovskite oxides", "design": {"substrate": "BaSn0.5Ti0.5O3", "face": "001", "first": "BaSn0.5Ti0.5O3", "second": "LaScO3"}, "junction": "BaSn₀.₅Ti₀.₅O₃/LaScO₃ on BaSn₀.₅Ti₀.₅O₃(001)", "structure": "perovskite", "substrate": "BaSn₀.₅Ti₀.₅O₃", "face": "(001)", "method": {"program": "dft", "version": "0.2.0 for most permittivities and relaxations of superlattices", "settings": "PAW at 520 eV. Each layer is relaxed in r²SCAN as a strained bulk crystal. Its band edges are those of a dielectric-dependent hybrid, which is PBE0 with its share of exact exchange set once to the inverse of the layer's electronic permittivity in r²SCAN. r²SCAN adds the shifts from a finer k-mesh and from spin–orbit coupling. The potentials at the atoms of an r²SCAN superlattice line up the two layers, whose middles are held while the interfaces relax, and the barriers are the mean of its two interfaces'."}, "check_against_measurements": {"summary": "The barrier for holes was compared with five measured junctions (Schafranek et al., 2011; Treske et al., 2015; Baniecki et al., 2017; Kim et al., 2019; Hoffmann et al., 2026), which are too few for a verdict. Two of the five are photoemission values that their authors think 0.3 and 0.4 eV too small, and two more junctions were left out since laboratories disagree. Its mean error was 0.58 eV in a value, more than the measured values' mean size of 0.34 eV, and 0.43 eV in a change between two junctions, which beats predicting no change (0.73 eV) only through one of the five. Two barriers calculated as 1.1 eV were measured as 0.16 and 0.30 eV, and one calculated as −0.54 eV as 0.15 eV. HSE06, which hadn't been chosen beforehand, did better on the same five, with 0.37 eV in a value and 0.16 eV in a change. The barrier for electrons did worse than predicting no change, with a mean error of 1.2 eV on six junctions, whose values were derived from valence offsets and gaps, or from tunnelling fits that their authors call underestimates (Kim et al., 2017 and 2019; Cho et al., 2021). Alloys and the gaps are unchecked.", "properties": {"barrier for holes": {"bar": "missed, with too few cases, an error in a change of 0.43 eV, against a bar of 0.35 and 0.73 for predicting no change, and an error in a value of 0.58 eV, against a bar of 0.17", "least_change_taken_as_resolved": "0.75 eV"}}, "failed": {"barrier for electrons": "an error in a change of 0.83 eV, against a bar of 0.13 and 0.27 for predicting no change"}}, "warnings": "An alloy is one small ordered cell, the interfaces are undoped, and the atoms don't vibrate. Whether a layer could be grown, or would relax its strain, separate or take another structure, is untested. Each bulk layer keeps a centre of inversion, so a ferroelectric is calculated unpolarised. The superlattice's free planes can polarise. In five junctions with a titanate, barring their moves in the plane changed the r²SCAN line-up by up to 0.05 eV. Relaxed in the DFT code's r²SCAN, eleven alloys' lattice constants lay from 0.1% below to 0.8% above the interpolated ones, so an alloy's strains can be out by that much. Two B cations in equal amounts are in rock-salt order, whose gap may be far from a random alloy's. The layers share an AO plane at one interface and a BO₂ plane at the other, and the barriers are the mean of the two. Those planes leave no charge even where the cations' valences differ, so any electron gas is left out.", "definitions": "The barrier for electrons is the second layer's conduction edge less the first's, and that for holes is the first's valence edge less the second's. Of the four methods, the last is the result, and the only one that the check against measurements speaks of. The substrate only sets the lattice in the plane. Strain is positive under tension, against a lattice that in an alloy is interpolated linearly between calculated ones.", "barriers_from_the_first_layer_into_the_second_eV": {"r²SCAN": {"electrons": 1.203, "holes": -0.185}, "HSE06": {"electrons": 1.548, "holes": -0.264}, "dielectric-dependent hybrid": {"electrons": 1.549, "holes": -0.19}, "that hybrid with spin–orbit coupling": {"electrons": 1.557, "holes": -0.196}}, "calculated_alignment": "staggered (type II)", "layers": [{"material": "BaSn₀.₅Ti₀.₅O₃", "is_an_ordered_model_of_an_alloy": true, "strains_along_the_cell_vectors_in_the_plane_percent": [0.0, 0.0], "principal_strains_in_the_plane_percent": [0.0, 0.0], "strain_along_the_growth_percent": -0.02, "mean_bonds_A": {"Sn–O": 2.079, "Ti–O": 1.984}, "mean_B_O_B_angles_degrees": {"in the plane": 180.0, "across the plane": 180.0}, "electronic_permittivity_r2scan": 4.87, "share_of_exact_exchange": 0.205, "orbitals_of_the_edges_r2scan": {"valence": {"O 2p": 1.0}, "conduction": {"O 2p": 0.104, "Ti 3d": 0.849, "Ba 6s": 0.041}}, "gap_eV": {"r²SCAN": 3.412, "HSE06": 4.484, "dielectric-dependent hybrid": 4.805, "that hybrid with spin–orbit coupling": 4.799}, "structure_before_relaxing_A": {"symbols": ["O", "O", "O", "O", "O", "O", "O", "O", "O", "O", "O", "O", "Sn", "Ti", "Ti", "Sn", "Ba", "Ba", "Ba", "Ba"], "cell": [[5.745, 0.0, 0.0], [0.0, 5.745, 0.0], [0.0, 0.0, 8.125]], "positions": [[1.292625, 1.579875, -0.203116], [4.165125, 1.292625, 0.203116], [1.579875, 4.452375, -0.203116], [4.452375, 4.165125, 0.203116], [0.287262, 0.0, 2.03125], [2.585238, 2.8725, 2.03125], [1.292625, 1.579875, 4.265616], [4.165125, 1.292625, 3.859384], [1.579875, 4.452375, 4.265616], [4.452375, 4.165125, 3.859384], [-0.287262, 0.0, 6.09375], [3.159762, 2.8725, 6.09375], [0.0, 0.0, 0.0], [2.8725, 2.8725, 0.0], [0.0, 0.0, 4.0625], [2.8725, 2.8725, 4.0625], [2.8725, 0.0, 2.03125], [0.0, 2.8725, 2.03125], [2.8725, 0.0, 6.09375], [0.0, 2.8725, 6.09375]]}, "structure_after_relaxing_A": {"symbols": ["O", "O", "O", "O", "O", "O", "O", "O", "O", "O", "O", "O", "Sn", "Ti", "Ti", "Sn", "Ba", "Ba", "Ba", "Ba"], "cell": [[5.745, 0.0, 0.0], [0.0, 5.745, 0.0], [-5.4e-05, 0.0, 8.123369]], "positions": [[1.469804, 1.469876, 8.123188], [4.275129, 1.46987, 0.0002], [1.469817, 4.27513, 8.123168], [4.275142, 4.275124, 0.000181], [0.000243, 4.3e-05, 2.078395], [2.87223, 2.872543, 1.983289], [1.402602, 1.40263, 4.061884], [4.342331, 1.402624, 4.061504], [1.402615, 4.342376, 4.061865], [4.342344, 4.34237, 4.061484], [5.744703, -4.3e-05, 6.044973], [2.872716, 2.872457, 6.140079], [0.0, 0.0, 0.0], [2.8725, 2.8725, -0.0], [-2.7e-05, 0.0, 4.061684], [2.872473, 2.8725, 4.061684], [2.872493, 0.0, 2.030831], [-2e-05, 2.8725, 2.030853], [2.872453, -0.0, 6.092537], [-3.4e-05, 2.8725, 6.092515]]}}, {"material": "LaScO₃", "is_an_ordered_model_of_an_alloy": false, "strains_along_the_cell_vectors_in_the_plane_percent": [0.21, 0.21], "principal_strains_in_the_plane_percent": [0.21, 0.21], "strain_along_the_growth_percent": -0.28, "mean_bonds_A": {"Sc–O": 2.106}, "mean_B_O_B_angles_degrees": {"in the plane": 149.4, "across the plane": 147.2}, "electronic_permittivity_r2scan": 4.64, "share_of_exact_exchange": 0.216, "orbitals_of_the_edges_r2scan": {"valence": {"O 2p": 0.96, "La 5p": 0.011, "La 5d": 0.019, "La 4f": 0.006}, "conduction": {"O 2p": 0.022, "Sc 3d": 0.63, "La 5d": 0.098, "La 4f": 0.25}}, "gap_eV": {"r²SCAN": 4.43, "HSE06": 5.768, "dielectric-dependent hybrid": 6.164, "that hybrid with spin–orbit coupling": 6.16}, "structure_before_relaxing_A": {"symbols": ["O", "O", "O", "O", "O", "O", "O", "O", "O", "O", "O", "O", "Sc", "Sc", "Sc", "Sc", "La", "La", "La", "La"], "cell": [[5.745, 0.0, 0.0], [0.0, 5.745, 0.0], [0.0, 0.0, 8.096836]], "positions": [[1.292625, 1.579875, -0.202438], [4.165125, 1.292625, 0.202438], [1.579875, 4.452375, -0.202438], [4.452375, 4.165125, 0.202438], [0.287226, 0.0, 2.024209], [2.585274, 2.8725, 2.024209], [1.292625, 1.579875, 4.250856], [4.165125, 1.292625, 3.84598], [1.579875, 4.452375, 4.250856], [4.452375, 4.165125, 3.84598], [-0.287226, 0.0, 6.072627], [3.159726, 2.8725, 6.072627], [0.0, 0.0, 0.0], [2.8725, 2.8725, 0.0], [0.0, 0.0, 4.048418], [2.8725, 2.8725, 4.048418], [2.8725, 0.0, 2.024209], [0.0, 2.8725, 2.024209], [2.8725, 0.0, 6.072627], [0.0, 2.8725, 6.072627]]}, "structure_after_relaxing_A": {"symbols": ["O", "O", "O", "O", "O", "O", "O", "O", "O", "O", "O", "O", "Sc", "Sc", "Sc", "Sc", "La", "La", "La", "La"], "cell": [[5.745, 0.0, 0.0], [0.0, 5.745, 0.0], [0.0, 0.0, 8.084455]], "positions": [[1.184498, 1.695113, 7.661581], [4.056998, 1.177387, 0.422874], [1.688002, 4.567613, 7.661581], [4.560502, 4.049887, 0.422874], [0.567018, 0.177773, 2.021114], [2.305482, 3.050273, 2.021114], [1.184498, 1.695113, 4.465102], [4.056998, 1.177387, 3.619354], [1.688002, 4.567613, 4.465102], [4.560502, 4.049887, 3.619354], [5.177982, -0.177773, 6.063342], [3.439518, 2.694727, 6.063342], [0.0, -0.0, -0.0], [2.8725, 2.8725, -0.0], [0.0, 0.0, 4.042228], [2.8725, 2.8725, 4.042228], [2.926807, -0.231443, 2.021114], [-0.054307, 2.641057, 2.021114], [2.818193, 0.231443, 6.063342], [0.054307, 3.103943, 6.063342]]}}], "superlattice": {"thicknesses_A": {"BaSn₀.₅Ti₀.₅O₃": 22.3, "LaScO₃": 26.3}, "atoms_held": [1, 3, 6, 8, 11, 14, 17, 20, 23, 26, 29, 31, 34, 36, 39, 42, 45, 48, 51, 53, 56, 59, 63, 66, 70, 73, 76, 79, 82, 85, 89, 92, 95, 98, 102, 105, 108, 111, 115, 118], "structure_before_relaxing_A": {"symbols": ["O", "O", "O", "O", "O", "O", "O", "O", "O", "O", "O", "O", "O", "O", "O", "O", "O", "O", "O", "O", "O", "O", "O", "O", "O", "O", "O", "O", "O", "O", "O", "O", "O", "Sn", "Sn", "Sn", "Ti", "Ti", "Ti", "Ti", "Ti", "Sn", "Sn", "Sn", "Ba", "Ba", "Ba", "Ba", "Ba", "Ba", "Ba", "Ba", "Ba", "Ba", "Ba", "O", "O", "O", "O", "O", "O", "O", "O", "O", "O", "O", "O", "O", "O", "O", "O", "O", "O", "O", "O", "O", "O", "O", "O", "O", "O", "O", "O", "O", "O", "O", "O", "O", "O", "O", "O", "O", "O", "O", "Sc", "Sc", "Sc", "Sc", "Sc", "Sc", "Sc", "Sc", "Sc", "Sc", "Sc", "Sc", "Sc", "La", "La", "La", "La", "La", "La", "La", "La", "La", "La", "La", "La", "La"], "cell": [[5.745, 0.0, 0.0], [0.0, 5.745, 0.0], [-0.000148, 0.0, 48.613744]], "positions": [[1.46971, 1.469876, 48.613563], [1.469804, 1.469876, 8.123188], [1.46975, 1.469876, 16.246557], [4.275075, 1.46987, 8.123569], [4.275021, 1.46987, 16.246938], [1.469722, 4.27513, 48.613543], [1.469817, 4.27513, 8.123168], [1.469763, 4.27513, 16.246537], [4.275088, 4.275124, 8.12355], [4.275034, 4.275124, 16.246919], [0.000243, 4.3e-05, 2.078395], [0.000189, 4.3e-05, 10.201764], [0.000135, 4.3e-05, 18.325133], [2.87223, 2.872543, 1.983289], [2.872176, 2.872543, 10.106658], [2.872122, 2.872543, 18.230027], [1.402602, 1.40263, 4.061884], [1.402548, 1.40263, 12.185253], [1.402494, 1.40263, 20.308622], [4.342331, 1.402624, 4.061504], [4.342277, 1.402624, 12.184873], [4.342223, 1.402624, 20.308242], [1.402615, 4.342376, 4.061865], [1.402561, 4.342376, 12.185234], [1.402507, 4.342376, 20.308603], [4.342344, 4.34237, 4.061484], [4.34229, 4.34237, 12.184853], [4.342236, 4.34237, 20.308222], [5.744703, 5.744957, 6.044973], [5.744649, 5.744957, 14.168342], [2.872716, 2.872457, 6.140079], [2.872662, 2.872457, 14.263448], [2.872608, 2.872457, 22.386817], [0.0, 0.0, 0.0], [5.744946, 0.0, 8.123369], [5.744892, 0.0, 16.246738], [2.872446, 2.8725, 8.123369], [2.872392, 2.8725, 16.246738], [5.744973, 0.0, 4.061684], [5.744919, 0.0, 12.185053], [5.744865, 0.0, 20.308422], [2.872473, 2.8725, 4.061684], [2.872419, 2.8725, 12.185053], [2.872365, 2.8725, 20.308422], [2.872493, 0.0, 2.030831], [2.872439, 0.0, 10.1542], [2.872385, 0.0, 18.277569], [5.74498, 2.8725, 2.030853], [5.744926, 2.8725, 10.154222], [5.744872, 2.8725, 18.277591], [2.872453, 0.0, 6.092537], [2.872399, 0.0, 14.215906], [5.744966, 2.8725, 6.092515], [5.744912, 2.8725, 14.215884], [5.744858, 2.8725, 22.339253], [1.18435, 1.695113, 23.937504], [1.18435, 1.695113, 32.021959], [1.18435, 1.695113, 40.106414], [4.05685, 1.177387, 24.783252], [4.05685, 1.177387, 32.867707], [4.05685, 1.177387, 40.952162], [4.056998, 1.177387, 0.422874], [1.687853, 4.567613, 23.937504], [1.687853, 4.567613, 32.021959], [1.687853, 4.567613, 40.106414], [4.560353, 4.049887, 24.783252], [4.560354, 4.049887, 32.867707], [4.560354, 4.049887, 40.952162], [4.560502, 4.049887, 0.422874], [0.56687, 0.177773, 26.381492], [0.56687, 0.177773, 34.465947], [0.56687, 0.177773, 42.550402], [2.305334, 3.050273, 26.381492], [2.305334, 3.050273, 34.465947], [2.305334, 3.050273, 42.550402], [1.18435, 1.695113, 28.82548], [1.18435, 1.695113, 36.909935], [1.18435, 1.695113, 44.99439], [4.05685, 1.177387, 27.979732], [4.05685, 1.177387, 36.064187], [4.05685, 1.177387, 44.148642], [1.687853, 4.567613, 28.82548], [1.687853, 4.567613, 36.909935], [1.687853, 4.567613, 44.99439], [4.560354, 4.049887, 27.979732], [4.560354, 4.049887, 36.064187], [4.560354, 4.049887, 44.148642], [5.177834, 5.567227, 22.339265], [5.177834, 5.567227, 30.42372], [5.177834, 5.567227, 38.508175], [5.177834, 5.567227, 46.59263], [3.43937, 2.694727, 30.42372], [3.43937, 2.694727, 38.508175], [3.43937, 2.694727, 46.59263], [5.744852, 0.0, 24.360378], [5.744852, 0.0, 32.444833], [5.744852, 0.0, 40.529288], [2.872352, 2.8725, 24.360378], [2.872352, 2.8725, 32.444833], [2.872352, 2.8725, 40.529288], [2.8725, 2.8725, -0.0], [5.744852, 0.0, 28.402606], [5.744852, 0.0, 36.487061], [5.744852, 0.0, 44.571516], [2.872352, 2.8725, 28.402606], [2.872352, 2.8725, 36.487061], [2.872352, 2.8725, 44.571516], [2.926659, 5.513557, 26.381492], [2.926658, 5.513557, 34.465947], [2.926658, 5.513557, 42.550402], [5.690545, 2.641057, 26.381492], [5.690545, 2.641057, 34.465947], [5.690545, 2.641057, 42.550402], [2.818044, 0.231443, 22.339265], [2.818044, 0.231443, 30.42372], [2.818044, 0.231443, 38.508175], [2.818044, 0.231443, 46.59263], [0.054159, 3.103943, 30.42372], [0.054159, 3.103943, 38.508175], [0.054159, 3.103943, 46.59263]]}, "structure_after_relaxing_A": {"symbols": ["O", "O", "O", "O", "O", "O", "O", "O", "O", "O", "O", "O", "O", "O", "O", "O", "O", "O", "O", "O", "O", "O", "O", "O", "O", "O", "O", "O", "O", "O", "O", "O", "O", "Sn", "Sn", "Sn", "Ti", "Ti", "Ti", "Ti", "Ti", "Sn", "Sn", "Sn", "Ba", "Ba", "Ba", "Ba", "Ba", "Ba", "Ba", "Ba", "Ba", "Ba", "Ba", "O", "O", "O", "O", "O", "O", "O", "O", "O", "O", "O", "O", "O", "O", "O", "O", "O", "O", "O", "O", "O", "O", "O", "O", "O", "O", "O", "O", "O", "O", "O", "O", "O", "O", "O", "O", "O", "O", "O", "Sc", "Sc", "Sc", "Sc", "Sc", "Sc", "Sc", "Sc", "Sc", "Sc", "Sc", "Sc", "Sc", "La", "La", "La", "La", "La", "La", "La", "La", "La", "La", "La", "La", "La"], "cell": [[5.745, 0.0, 0.0], [0.0, 5.745, 0.0], [-0.000148, 0.0, 48.613744]], "positions": [[1.246039, 1.597612, 48.219038], [1.469804, 1.469876, 8.123188], [1.467071, 1.479098, 16.230899], [4.275075, 1.46987, 8.123569], [4.271665, 1.476119, 16.270553], [1.570044, 4.510372, 48.219323], [1.469817, 4.27513, 8.123168], [1.471877, 4.27605, 16.217119], [4.275088, 4.275124, 8.12355], [4.273046, 4.272817, 16.259536], [0.13533, 0.010542, 2.071408], [0.000189, 4.3e-05, 10.201764], [0.066077, -0.020194, 18.31478], [2.729968, 2.883908, 2.04896], [2.872176, 2.872543, 10.106658], [2.801927, 2.893371, 18.238892], [1.403877, 1.380224, 4.132676], [1.402548, 1.40263, 12.185253], [1.443462, 1.37099, 20.431655], [4.345757, 1.399344, 4.037669], [4.342277, 1.402624, 12.184873], [4.351892, 1.410528, 20.184486], [1.379188, 4.332134, 4.132008], [1.402561, 4.342376, 12.185234], [1.456763, 4.400017, 20.486724], [4.3362, 4.345943, 4.036864], [4.34229, 4.34237, 12.184853], [4.318392, 4.377974, 20.257198], [5.717538, 5.742897, 6.05812], [5.744649, 5.744957, 14.168342], [2.888157, 2.87147, 6.149652], [2.872662, 2.872457, 14.263448], [3.078498, 2.68432, 22.300265], [-0.030367, 0.023581, -0.026817], [5.744946, 0.0, 8.123369], [5.744007, 0.003274, 16.250156], [2.872446, 2.8725, 8.123369], [2.857547, 2.880405, 16.233704], [5.775624, -0.007322, 4.076405], [5.744919, 0.0, 12.185053], [5.692288, 0.028891, 20.345753], [2.86398, 2.866516, 4.077926], [2.872419, 2.8725, 12.185053], [2.877343, 2.896423, 20.29746], [2.892616, -0.019501, 2.077612], [2.872439, 0.0, 10.1542], [2.860648, 0.010109, 18.272148], [5.725777, 2.849399, 2.074735], [5.744926, 2.8725, 10.154222], [5.739316, 2.882927, 18.265955], [2.880607, -0.00282, 6.101689], [2.872399, 0.0, 14.215906], [5.738828, 2.869119, 6.101781], [5.744912, 2.8725, 14.215884], [5.773552, 2.930151, 22.349359], [1.230618, 1.658494, 24.213523], [1.18435, 1.695113, 32.021959], [1.185865, 1.696914, 40.101495], [4.077378, 1.147758, 24.637452], [4.05685, 1.177387, 32.867707], [4.059379, 1.186923, 40.947121], [4.119275, 1.244715, 0.095089], [1.825848, 4.653108, 23.992973], [1.687853, 4.567613, 32.021959], [1.68386, 4.569671, 40.099879], [4.592958, 4.040476, 24.742047], [4.560354, 4.049887, 32.867707], [4.555284, 4.059937, 40.949827], [4.514108, 4.133561, 0.081007], [0.540967, 0.106198, 26.401955], [0.56687, 0.177773, 34.465947], [0.563936, 0.186795, 42.52732], [2.34605, 3.087335, 26.395498], [2.305334, 3.050273, 34.465947], [2.303936, 3.060511, 42.526854], [1.18972, 1.695465, 28.801327], [1.18435, 1.695113, 36.909935], [1.146078, 1.735167, 44.9421], [4.063819, 1.175959, 27.951686], [4.05685, 1.177387, 36.064187], [4.032491, 1.161266, 44.157414], [1.692448, 4.560794, 28.84612], [1.687853, 4.567613, 36.909935], [1.723571, 4.614572, 44.937178], [4.581138, 4.034252, 27.996535], [4.560354, 4.049887, 36.064187], [4.587428, 4.031982, 44.173101], [5.433025, 5.773292, 22.244724], [5.176534, 5.569791, 30.428182], [5.177834, 5.567227, 38.508175], [5.263529, 5.63375, 46.540314], [3.445816, 2.686029, 30.426224], [3.43937, 2.694727, 38.508175], [3.348092, 2.725463, 46.534662], [5.817593, -0.03266, 24.387565], [5.744852, 0.0, 32.444833], [5.741766, 0.004906, 40.515027], [2.863543, 2.852666, 24.393521], [2.872352, 2.8725, 32.444833], [2.872496, 2.87747, 40.51694], [2.908702, 2.90672, -0.023828], [5.745226, -0.01113, 28.407376], [5.744852, 0.0, 36.487061], [5.76473, 0.004147, 44.52849], [2.894727, 2.879867, 28.409007], [2.872352, 2.8725, 36.487061], [2.847391, 2.881495, 44.53949], [2.938778, 5.526766, 26.336763], [2.926658, 5.513557, 34.465947], [2.922411, 5.519004, 42.536408], [5.734648, 2.629042, 26.380604], [5.690545, 2.641057, 34.465947], [5.690055, 2.645343, 42.537087], [2.900445, 0.14603, 22.348839], [2.818169, 0.229292, 30.422191], [2.818044, 0.231443, 38.508175], [2.844603, 0.231646, 46.568032], [0.063139, 3.102959, 30.414449], [0.054159, 3.103943, 38.508175], [-0.015935, 3.070745, 46.568133]]}}, "run_times": ["r²SCAN relaxation of a strained layer in the DFT code, 4 runs (20 atoms): 23 to 83 s each on 16 vCPUs (AMD EPYC, Intel Xeon).", "r²SCAN bands and permittivity of a strained layer in the DFT code, 2 runs (20 atoms): 114 to 128 s each on 16 vCPUs (Intel Xeon).", "r²SCAN, HSE06, dielectric-dependent hybrid and spin–orbit levels of a strained layer in the DFT code, 2 runs (20 atoms): 168 to 307 s each on 16 vCPUs (AMD EPYC, Intel Xeon).", "r²SCAN relaxation of the superlattice (120 atoms): 263 s on 16 vCPUs (AMD EPYC)."]}